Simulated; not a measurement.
{"formula": "Tl2NpI2Cl4", "space_group": "C2/m", "property": "band gap", "method": {"name": "HSE06, without phonons or spin–orbit coupling", "program": "dft", "known_error": "We have no test on such magnets, and in our tests on four magnetic dioxides of actinides HSE06 missed the measured gap by 0.3 eV on average."}, "notes": ["The least direct gap is taken within one spin.", "Spin–orbit coupling, which is left out, splits a partly filled f shell, and may change this gap markedly.", "Coordinates of k are in the reciprocal axes of the conventional cell.", "The remaining notes are on the crystal's structure and ground state.", "A partly filled 5f shell has several states in r²SCAN, and a calculation can end in one that is up to 0.1 eV per atom above the lowest, with another gap and another ranking of the magnetic orders. An order of the 5f electrons can distort a crystal far more here than it really does: in our tests it strained a cubic one by 3.5%.", "The ground state's moments on neptunium are the spins alone, without the orbital moments that spin–orbit coupling brings. The real moments on neptunium, and their order, may be quite different, or they may vanish.", "r²SCAN puts the filled 5f levels of neptunium too high and the empty ones too low, so the real gap may be much wider than r²SCAN's, as it was by 1.5 to 2 eV in our tests of three dioxides.", "r²SCAN+rVV10 can choose the wrong magnetic order, or give one to a crystal that really has none."], "caution": "Some of these results are doubtful; see the notes after them.", "structure": {"cell": {"a": 13.345, "b": 7.186, "c": 7.317, "beta": 120.74}, "sites": [["Tl", "4i", 0.2433, 0, 0.6789], ["Np", "2a", 0, 0, 0], ["I", "4i", 0.2599, 0, 0.1786], ["Cl", "8j", 0.0374, 0.2492, 0.284]], "relaxed_in": "r²SCAN+rVV10", "starting_structure": "a calculated one from the Alexandria database"}, "values": {"band_gap_eV": 2.43, "gap_type": "indirect", "valence_top_at": "zone-boundary point k = (0, 0, 0.5)", "conduction_bottom_at": "zone-boundary point k = (1, 0, 0)", "least_direct_gap_eV": 2.49, "least_direct_gap_at": "zone-boundary point k = (0, 0, 0.5)", "band_gap_with_spin_orbit_eV": null}, "ground_state": {"method": "r²SCAN+rVV10", "program": "dft", "energy_above_hull_meV_per_atom": 63, "band_gap_eV": 1.35, "band_gap_with_spin_orbit_eV": 1.37, "magnetic_order": "ferromagnetic", "kind_of_order_is_decided_in_this_method": false}, "notes_on_the_results": {"notes": ["Both edges belong to the majority spin.", "HSE06's state is the lower of two that were found with the d or f orbitals filled differently, by 17 meV per atom.", "HSE06 with spin–orbit coupling isn't set up here for magnets. The change that the coupling makes in r²SCAN+rVV10 would leave a gap of 2.44 eV, but what it does to this partly filled shell there needn't hold in HSE06.", "The remaining notes are on the crystal's structure and ground state.", "The crystal's relaxation began in space group I4/mmm with 9 atoms in the primitive cell, and didn't keep that symmetry.", "The magnetic order is undecided, since the lowest states are too close to rank with confidence.", "The gap depends on the order: in r²SCAN+rVV10 and on the same k-points, another state, with opposed spins and no net moment, has a gap that is 0.08 eV wider."]}, "run_times": {"this_property": ["HSE06 single point with band energies, 2 runs (9 atoms, 3×3×3 k-mesh, bands at 7 k-points, spin-polarised): 2.7 to 3.3 min each on 16 vCPUs (AMD EPYC).", "PBEsol+U single point, 3 runs (9 atoms, 2×2×2 k-mesh, spin-polarised): 11 to 45 s each on 4 vCPUs (Intel Xeon), summing to 80 s.", "PBEsol+U search for the lowest filling of the orbitals (9 atoms, 2×2×2 k-mesh, spin-polarised, light settings): 2.6 min on 4 vCPUs (Intel Xeon).", "Together these used 1.9 vCPU-hours."]}}